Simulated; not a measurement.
{"formula": "C2H2BNF4", "space_group": "P2_1", "property": "effective masses", "method": {"name": "r²SCAN+rVV10 without spin–orbit coupling or phonons, as the bare bands' conductivity masses, averaged over each edge's carriers at 300 K", "program": "The DFT code and BoltzTraP2 26.3.1"}, "notes": ["A carrier's mass is the harmonic mean over directions.", "The distance to the next band is the least at one k-point, among the states within 0.1 eV of the edge.", "Coordinates of k are in the reciprocal axes of the conventional cell.", "The remaining notes are on the crystal's structure and ground state.", "In a crystal of molecules, the gap in r²SCAN+rVV10 was typically 35 to 45% narrower than by G₀W₀ in our tests."], "values": {"electron_mass_mₑ": 13, "electron_masses_by_direction_mₑ": {"at 7° from the normal to the bc plane": 8.9, "along b": 15, "at 7° from c": 21}, "electron_density_of_states_mass_mₑ": 18, "effective_density_of_conduction_states_at_300_K_per_cm3": 1.9e+21, "conduction_bottom_at": "near k = (0.23, 0.01, 0.16)", "distance_to_the_next_conduction_band_eV": 0.0, "hole_mass_mₑ": 6.2, "hole_masses_by_direction_mₑ": {"at 27° from [101]": 3.8, "along b": 7.4, "at 4° from [10−1]": 12}, "hole_density_of_states_mass_mₑ": 5.9, "effective_density_of_valence_states_at_300_K_per_cm3": 3.6e+20, "valence_top_at": "zone-boundary point k = (0, 0, 0.5)", "distance_to_the_next_valence_band_eV": 0.05}, "structure": {"cell": {"a": 5.067, "b": 5.498, "c": 7.623, "beta": 94.83}, "sites": [["C", "2a", 0.0458, 0, 0.2077], ["C", "2a", 0.2487, 0.8129, 0.2376], ["H", "2a", -0.0298, 0.0451, 0.3336], ["H", "2a", 0.1341, 0.1589, 0.1504], ["B", "2a", 0.371, 0.9581, 0.7212], ["N", "2a", 0.4057, 0.6649, 0.2595], ["F", "2a", 0.1552, 0.4102, 0.9072], ["F", "2a", 0.162, 0.0531, 0.6156], ["F", "2a", 0.3049, 0.9096, 0.8887], ["F", "2a", 0.4826, 0.7594, 0.6457]], "relaxed_in": "r²SCAN+rVV10", "starting_structure": "a measured one from the Crystallography Open Database"}, "ground_state": {"method": "r²SCAN+rVV10", "program": "dft", "energy_above_hull_meV_per_atom": 282, "magnetic_order": "none"}, "notes_on_the_results": {"notes": ["The remaining notes are on the crystal's structure and ground state.", "Its volume ends 9% smaller than in the measured structure from which it began. The calculation leaves out thermal and zero-point expansion."], "on_the_method": {"known_error": "We have no test on crystals of molecules or on bands as narrow as its electrons' and holes', whose masses depend strongly on the functional, and whose real carriers often hop as small polarons."}}, "run_times": {"this_property": ["r²SCAN+rVV10 single point with band energies, 4 runs (20 atoms, 48 k-points): from 11 s (bands at 77 k-points) to 28 s (bands at 320 k-points) on 16 vCPUs (AMD EPYC), summing to 72 s.", "r²SCAN+rVV10 single point with band energies (20 atoms, 48 k-points, bands at 1 k-point): 7 s on 4 vCPUs (AMD EPYC).", "BoltzTraP2, band interpolation and Boltzmann transport (20 atoms, 6 bands, 337 irreducible k-points): 4 s on 4 vCPUs (AMD EPYC).", "Together these used 20 vCPU-minutes."]}}